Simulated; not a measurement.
{"title": "The resistivity that dilute Cl adds to Rh2Si", "method": "Plane-wave PAW DFT in our DFT code, at 570 eV with a Fermi–Dirac smearing of 0.1 eV. In a small cell of 72 sites, r²SCAN relaxed each defect from one or more shaken starts with no symmetry, and the lowest end was searched for lower electronic and magnetic states in each functional but LAK, which is run without spin, and only where r²SCAN finds no moment. A moment that gains under 0.01 eV is dropped. That form, and up to two within 0.2 eV of it, were then relaxed with their symmetry held in a large cell of 192 sites at the crystal's own lattice, which chose between them. The resistivity is that of a lone defect in the infinite metal, to all orders in the large cell's self-consistent potential (on 3×3×3 k-points), and is averaged over its equivalent sites and orientations. One at.% is one defect for each 100 of the crystal's atoms. Between the sites, a separate search in that small cell began from the host's own relaxed interstitials, with the guest in the place of a neighbouring host atom. Up to five of its lowest new ends were further starts, and were ranked in the large cell too. One is taken if it's lower by about 0.02 eV or more. PBEsol, RPBE and LAK take the same structure, scaled to their own volume of the crystal. It's the cold, dilute limit, with no phonons, clusters or Kondo effect, and with no spin–orbit coupling unless that is named.", "our tests": "In our r²SCAN tests on about ten symmetric defects in six good metals, a denser mesh or a smearing of 0.04 eV changed the resistivity by at most 2%, and a cell of half the size by at most 4% (or 5% for one very weak scatterer). On 28 impurities' places, about twice as many fresh starts of the same kinds found nothing lower by more than about 0.01 eV, but other kinds of start often did. The functionals' spread is no bound on the error. Every guest between the sites also had a separate search, which began with it in a host atom's place. That found a lower form for about one in twelve, all in compounds, and their records give that form or tell of it. About half of all the guests between the sites also had a wider search in VASP, which led to a form lower than ours for about 4% of them, so some of the rest probably have one too. Where H, B, C, N, O, F, P, S, Cl or Ar stands for a host atom, it was also searched from farther off that site. That found a lower form or pair at about one site in five, as their records say. Other guests had that search only in a few roomy hosts. About 600 of the searched sites also had a wider search in VASP, which led to a still lower form or pair at about 4% of them, so some of the rest probably have one too.", "lab check": "This method passed its lab check on elemental metals. The main method differed from the measured residual resistivities of 67 solutes and vacancies, in 12 elemental metals, by 30% on average, where our limit for passing is 35%. The 6 vacancies were off by a factor of 1.6 on average (5 too high), and the 12 solutes in cobalt by a factor of 1.6 on average (11 too low). The worst was a magnetic solute, too low by a factor of 4.9 in r²SCAN, but within a quarter in three other functionals. The main method differed from 6 less certain values, among them Ru's only two, by a factor of 2.3 on average. We found no measurement for Rh, Ir or a compound.", "host": {"formula": "Rh2Si", "structure": "space group Pnma", "space group": "Pnma (62)", "a, b and c in r²SCAN, Å": [5.46, 3.926, 7.361]}, "defects": [{"defect": "Cl between the sites", "the added resistivity in the dilute limit, in µΩ·cm per at.%, as a mean over directions": {"r²SCAN": 80.6, "PBEsol": 77.3, "RPBE": 80.1, "LAK": 84.9}, "the methods' range, as % of their mean": 9, "that resistivity along each axis, in r²SCAN": {"a": 83.5, "b": 92.6, "c": 65.7}, "that resistivity from the small cell, in r²SCAN": {"relaxed": 82.6}, "the relaxed defect, in r²SCAN": {"nearest atoms' distances from it, Å (and those of their sites in the perfect crystal)": ["1 Si at 2.14 (1.46)", "1 Rh at 2.18 (1.75)", "1 Rh at 2.23 (1.75)", "1 Rh at 2.24 (1.89)", "1 Rh at 2.57 (2.62)", "1 Si at 2.57 (2.12)"], "largest move of a host atom, Å": 0.7, "swelling of the crystal at a fixed number of sites, Å³, from the stress": 23.1, "Bader charge, e": -0.71, "host atoms' median Bader charges, e": {"Si": 1.02}}, "search": {"starts": 6, "of which ended in this form": 2, "next lowest ends, in r²SCAN": [{"eV higher, in the large cell": 0.06, "nearest atoms": {"Si": 1, "Rh": 4}, "shortest distance, Å": 2.12}, {"eV higher, in the large cell": 0.22, "nearest atoms": {"Si": 1, "Rh": 5}, "shortest distance, Å": 2.13}, {"eV higher, in the small cell": 0.24, "nearest atoms": {"Si": 1, "Rh": 4}, "shortest distance, Å": 2.11}]}, "doubts": ["Some of these results are doubtful; see the notes after them."], "notes_on_the_results": {"doubts": ["A host atom has moved 0.70 Å from its site, so the name says only how the defect began, and the method is less reliable for it."]}}, {"defect": "Cl on the Si site", "the added resistivity in the dilute limit, in µΩ·cm per at.%, as a mean over directions": {"r²SCAN": 45.8, "PBEsol": 43.0, "RPBE": 45.1, "LAK": 49.1}, "the methods' range, as % of their mean": 13, "that resistivity along each axis, in r²SCAN": {"a": 51.4, "b": 46.9, "c": 39.2}, "that resistivity from the small cell, in r²SCAN": {"relaxed": 46.0, "with the host's atoms left on their sites": 35.5}, "the relaxed defect, in r²SCAN": {"nearest atoms' distances from it, Å (and those of their sites in the perfect crystal)": ["1 Rh at 2.33 (2.32)", "1 Rh at 2.41 (2.41)", "2 Rh at 2.43 (2.43)", "1 Rh at 2.56 (2.51)", "2 Rh at 2.63 (2.51)", "2 Rh at 2.87 (2.76)"], "largest move of a host atom, Å": 0.12, "distance from the site's middle, Å": 0.07, "swelling of the crystal at a fixed number of sites, Å³, from the stress": 4.6, "Bader charge, e": -0.45, "host atoms' median Bader charges, e": {"Si": 1.01}}, "search": {"starts": 2, "of which ended in this form": 2}}, {"defect": "Cl on the Rh site 4c (number 1)", "the added resistivity in the dilute limit, in µΩ·cm per at.%, as a mean over directions": {"r²SCAN": 61.6, "PBEsol": 59.1, "RPBE": 61.0, "LAK": 64.8}, "the methods' range, as % of their mean": 9, "that resistivity along each axis, in r²SCAN": {"a": 66.1, "b": 68.8, "c": 50.1}, "that resistivity from the small cell, in r²SCAN": {"relaxed": 65.0, "with the host's atoms left on their sites": 53.3}, "the relaxed defect, in r²SCAN": {"nearest atoms' distances from it, Å (and those of their sites in the perfect crystal)": ["2 Rh at 2.40 (2.40)", "1 Rh at 2.44 (2.39)", "1 Si at 2.44 (2.10)", "2 Si at 2.85 (2.69)", "2 Si at 2.92 (2.78)", "1 Rh at 2.97 (2.95)"], "largest move of a host atom, Å": 0.36, "distance from the site's middle, Å": 0.59, "swelling of the crystal at a fixed number of sites, Å³, from the stress": 7.4, "Bader charge, e": -0.5, "host atoms' median Bader charges, e": {"Si": 1.01}}, "search": {"starts": 2, "of which ended in this form": 1, "next lowest ends, in r²SCAN": [{"eV higher, in the small cell": 0.5, "nearest atoms": {"Rh": 5, "Si": 3}, "shortest distance, Å": 2.4}]}}, {"defect": "Cl on the Rh site 4c (number 2)", "the added resistivity in the dilute limit, in µΩ·cm per at.%, as a mean over directions": {"r²SCAN": 65.2, "PBEsol": 61.9, "RPBE": 64.0, "LAK": 68.3}, "the methods' range, as % of their mean": 10, "that resistivity along each axis, in r²SCAN": {"a": 69.3, "b": 73.5, "c": 52.9}, "that resistivity from the small cell, in r²SCAN": {"relaxed": 66.0, "with the host's atoms left on their sites": 55.6}, "the relaxed defect, in r²SCAN": {"nearest atoms' distances from it, Å (and those of their sites in the perfect crystal)": ["1 Si at 2.39 (1.78)", "2 Rh at 2.44 (2.50)", "2 Rh at 2.64 (2.62)", "1 Si at 2.73 (2.54)", "2 Si at 2.82 (2.68)", "1 Rh at 2.88 (2.79)"], "largest move of a host atom, Å": 0.61, "distance from the site's middle, Å": 0.61, "swelling of the crystal at a fixed number of sites, Å³, from the stress": 7.8, "Bader charge, e": -0.57, "host atoms' median Bader charges, e": {"Si": 1.01}}, "search": {"starts": 2, "of which ended in this form": 1, "next lowest ends, in r²SCAN": [{"eV higher, in the large cell": 0.02, "nearest atoms": {"Si": 1, "Rh": 2}, "shortest distance, Å": 2.19}]}, "doubts": ["Some of these results are doubtful; see the notes after them."], "notes_on_the_results": {"doubts": ["Another form lies within 0.04 eV, and may be the real one."]}}], "where it sits": {"about": "Each place's energy over the lowest one's, in eV, with any host atom that it replaces returned to the crystal. Vibrations are left out, and this doesn't say how much dissolves. The energies depend on the host's chemical potentials, and are given at the two outer bounds, where one of its own point defects costs nothing. A compound that forms a second phase first can stop an eV or more short of either. A functional is left out if those defects lack it, or if in it they would form by themselves. A place that is lowest at both bounds is lowest at any composition, and otherwise these don't settle it.", "at the bound that is rich in Rh": {"between the sites": {"r²SCAN": 4.05, "PBEsol": 3.96, "RPBE": 3.65}, "on the Si site": {"r²SCAN": 0.0, "PBEsol": 0.0, "RPBE": 0.0}, "on the Rh site 4c (number 1)": {"r²SCAN": 2.32, "PBEsol": 2.19, "RPBE": 1.97}, "on the Rh site 4c (number 2)": {"r²SCAN": 2.93, "PBEsol": 2.8, "RPBE": 2.49}}, "at the bound that is rich in Si": {"between the sites": {"r²SCAN": 3.13, "PBEsol": 3.15, "RPBE": 2.98}, "on the Si site": {"r²SCAN": 1.88, "PBEsol": 1.95, "RPBE": 1.94}, "on the Rh site 4c (number 1)": {"r²SCAN": 0.0, "PBEsol": 0.0, "RPBE": 0.0}, "on the Rh site 4c (number 2)": {"r²SCAN": 0.61, "PBEsol": 0.61, "RPBE": 0.53}}, "halfway between those": {"between the sites": {"r²SCAN": 2.65, "PBEsol": 2.58, "RPBE": 2.34}, "on the Si site": {"r²SCAN": 0.0, "PBEsol": 0.0, "RPBE": 0.0}, "on the Rh site 4c (number 1)": {"r²SCAN": 0.22, "PBEsol": 0.12, "RPBE": 0.02}, "on the Rh site 4c (number 2)": {"r²SCAN": 0.83, "PBEsol": 0.73, "RPBE": 0.54}}}, "series": ["The resistivity of Cl between the sites in conductors for wiring", "The resistivity of foreign atoms between the sites of Rh2Si", "The resistivity of Cl in place of an atom in conductors for wiring", "The resistivity of foreign atoms on the Si site of Rh2Si", "The resistivity of foreign atoms on the Rh site 4c (number 1) of Rh2Si", "The resistivity of foreign atoms on the Rh site 4c (number 2) of Rh2Si"], "structures, in r²SCAN": {"crystal": {"primitive vectors, Å": [[0.0, -3.9258, 0.0], [-5.4601, 0.0, 0.0], [0.0, 0.0, -7.3606]], "atoms, Å": ["Si -1.2209 -2.9444 -0.7803", "Si -4.2392 -0.9815 -6.5803", "Si -3.951 -2.9444 -2.9", "Si -1.5091 -0.9815 -4.4607", "Rh -5.319 -0.9815 -1.4412", "Rh -0.1411 -2.9444 -5.9194", "Rh -2.5889 -0.9815 -2.2391", "Rh -2.8712 -2.9444 -5.1215", "Rh -3.5961 -2.9444 -0.5171", "Rh -1.864 -0.9815 -6.8435", "Rh -0.866 -2.9444 -3.1632", "Rh -4.5941 -0.9815 -4.1974"], "supercell, in primitive vectors": [[0, 0, 2], [2, 2, 1], [-2, 2, -1]]}, "Cl between the sites": {"place in the crystal, Å": [0.502, -0.009, -0.03], "nearest atoms, from there": ["Cl 0 0 0", "Si 1.134 -1.32 1.254", "Rh -0.403 -1.299 -1.708", "Rh 1.792 1.137 -0.689", "Rh -0.736 1.165 1.761", "Si -2.071 1.143 -1.007", "Rh -2.368 -0.89 0.47", "Si 0.779 2.943 0.844", "Rh 2.057 0.983 2.29", "Rh -0.31 2.943 -1.385", "Rh 1.363 -2.964 -0.466", "Si 1.101 1.02 -2.962", "Rh -0.674 -2.957 1.508", "Rh 3.243 -0.941 0.521", "Rh 2.36 -1.016 -2.284", "Rh 0.292 -0.987 3.321", "Si -1.724 -2.987 -0.725", "Rh -1.287 0.993 -3.171", "Si -2.057 -0.96 2.918", "Rh -2.386 2.939 0.533", "Rh -3.1 -0.944 -2.248", "Rh -3.414 1.005 2.287", "Si 0.972 -2.981 -2.896", "Si 4.106 1.004 -0.709", "Rh 0.367 -0.983 -4.248", "Rh 3.167 2.999 0.58", "Rh -4.276 0.997 -0.471"]}, "Cl on the Si site": {"place in the crystal, Å": [-1.221, -2.944, -0.78], "nearest atoms, from there": ["Cl -0.067 0 -0.012", "Rh -2.377 0 0.271", "Rh 0.333 0 -2.384", "Rh -0.648 -1.955 1.318", "Rh -0.648 1.955 1.318", "Rh 1.081 0 2.275", "Rh 1.435 -2.06 -0.657", "Rh 1.435 2.06 -0.657", "Rh -1.414 -2.026 -1.541", "Rh -1.414 2.026 -1.541", "Rh 3.12 0 0.267", "Si 2.727 0 -2.103", "Rh -1.652 0 3.049", "Si -2.769 0 -2.126", "Si 2.465 -1.963 1.569", "Si 2.465 1.963 1.569", "Si -0.017 -3.93 -0.021", "Si -0.017 3.93 -0.021", "Si -3.034 -1.967 1.565", "Si -3.034 1.967 1.565", "Si -0.266 -1.961 -3.7", "Si -0.266 1.961 -3.7", "Si -0.288 -1.966 3.697", "Si -0.288 1.966 3.697", "Rh 2.102 -1.966 -3.412", "Rh 2.102 1.966 -3.412"]}, "Cl on the Rh site 4c (number 1)": {"place in the crystal, Å": [-5.319, -0.981, -1.441], "nearest atoms, from there": ["Cl 0.554 0 0.189", "Si -1.501 2.029 0.639", "Si -1.501 -2.029 0.639", "Rh -2.056 0 1.86", "Rh -0.948 1.98 -1.705", "Rh -0.948 -1.98 -1.705", "Rh 1.765 -1.944 0.916", "Rh 1.765 1.944 0.916", "Si 1.277 0 2.524", "Rh -2.746 0 -0.828", "Rh 0.814 0 -2.773", "Rh 2.78 0 -0.817", "Si 1.46 -2.064 -1.561", "Si 1.46 2.064 -1.561", "Si -1.568 0 -2.993", "Rh -0.298 1.936 2.844", "Rh -0.298 -1.936 2.844", "Rh 0.008 -3.899 0.022", "Rh 0.008 3.899 0.022", "Rh 3.545 0 1.961", "Rh -3.825 1.967 0.923", "Rh -3.825 -1.967 0.923", "Si 1.067 -3.905 2.227", "Si 1.067 3.905 2.227", "Si -1.706 0 4.305", "Si 4.156 -1.972 0.659", "Si 4.156 1.972 0.659"]}, "Cl on the Rh site 4c (number 2)": {"place in the crystal, Å": [-3.596, -2.944, -0.517], "nearest atoms, from there": ["Cl 0.606 0 -0.029", "Si -0.728 -2.052 1.365", "Si -0.728 2.052 1.365", "Si -0.331 0 -2.589", "Rh -1.949 0 1.9", "Rh 1.691 -1.906 1.033", "Rh 1.691 1.906 1.033", "Rh -1.725 -1.962 -0.874", "Rh -1.725 1.962 -0.874", "Rh 0.969 -1.952 -1.774", "Rh 0.969 1.952 -1.774", "Rh 0.709 0 2.846", "Si 2.982 0 -0.259", "Si -3.109 0 -0.269", "Rh -2.677 0 -2.624", "Rh 2.743 0 -2.657", "Rh -0.019 -3.921 0.005", "Rh -0.019 3.921 0.005", "Rh 3.441 0 2.028", "Rh -1.038 -1.96 3.704", "Rh -1.038 1.96 3.704", "Rh -1.014 -1.986 -3.719", "Rh -1.014 1.986 -3.719", "Rh -3.728 1.969 1.049", "Rh -3.728 -1.969 1.049", "Rh 3.755 -2.063 -0.931", "Rh 3.755 2.063 -0.931"]}}, "run_times": ["r²SCAN relaxation of the perfect crystal in our DFT code (12 atoms): 43 s on 8 vCPUs (AMD EPYC).", "r²SCAN relaxations from several starts, without symmetry, in our DFT code, 5 runs (72 to 73 atoms): 712 to 5,269 s each on 16 vCPUs (AMD EPYC 9755, Intel Xeon, Intel Xeon 6975P-C).", "r²SCAN relaxation in our DFT code, in which at least one calculation stopped for want of memory, 2 runs: 706 to 806 s each on 16 vCPUs (AMD EPYC, AMD EPYC 9R45).", "r²SCAN relaxation in our DFT code, 2 runs (193 atoms): 30 to 31 s each on one H100.", "r²SCAN relaxation in our DFT code, 5 runs (192 to 193 atoms): 450 to 1,015 s each on 16 vCPUs (AMD EPYC, AMD EPYC 9R45, Intel Xeon 6975P-C).", "r²SCAN search for lower electronic states in our DFT code, 4 runs (72 to 73 atoms): 1,592 to 3,394 s each on 16 vCPUs (AMD EPYC 9755, Intel Xeon, Intel Xeon Platinum 8259CL).", "PBEsol stresses of the perfect crystal, for its volume, in our DFT code (12 atoms): 81 s on 8 vCPUs (AMD EPYC).", "PBEsol search for lower electronic states in our DFT code, 4 runs (72 to 73 atoms): 800 to 2,060 s each on 16 vCPUs (AMD EPYC 9755, Intel Xeon, Intel Xeon 6975P-C, Intel Xeon Platinum 8488C).", "RPBE stresses of the perfect crystal, for its volume, in our DFT code (12 atoms): 82 s on 8 vCPUs (AMD EPYC).", "RPBE search for lower electronic states in our DFT code, 4 runs (72 to 73 atoms): 639 to 1,059 s each on 16 vCPUs (AMD EPYC, AMD EPYC 9755, Intel Xeon 6975P-C).", "r²SCAN residual resistivity in our DFT code, in which at least one calculation stopped for want of memory: 521 s on 16 vCPUs (AMD EPYC).", "r²SCAN residual resistivity in our DFT code (193 atoms): 45 s on one H100.", "PBEsol residual resistivity in our DFT code, in which at least one calculation stopped for want of memory: 811 s on 16 vCPUs (AMD EPYC 9755).", "PBEsol residual resistivity in our DFT code (193 atoms): 39 s on one H100.", "RPBE residual resistivity in our DFT code, in which at least one calculation stopped for want of memory: 347 s on 16 vCPUs (AMD EPYC).", "RPBE residual resistivity in our DFT code (193 atoms): 44 s on one H100.", "LAK stresses of the perfect crystal, for its volume, in our DFT code (12 atoms): 103 s on 8 vCPUs (AMD EPYC).", "LAK residual resistivity in our DFT code, in which at least one calculation stopped for want of memory, 3 runs: 345 to 446 s each on 16 vCPUs (AMD EPYC, Intel Xeon, Intel Xeon 6975P-C).", "LAK residual resistivity in our DFT code, 3 runs (192 to 193 atoms): 46 to 57 s each on one H100.", "r²SCAN residual resistivity in our DFT code, 10 runs (72 to 192 atoms): 245 to 1,020 s each on 16 vCPUs (AMD EPYC, AMD EPYC 9755, AMD EPYC 9R45, Intel Xeon, Intel Xeon 6975P-C).", "r²SCAN single point on the perfect supercell in our DFT code, 2 runs (72 to 192 atoms): 31 to 73 s each on 16 vCPUs (AMD EPYC).", "PBEsol single point on the perfect supercell in our DFT code (192 atoms): 37 s on 16 vCPUs (AMD EPYC).", "RPBE single point on the perfect supercell in our DFT code (192 atoms): 45 s on 16 vCPUs (AMD EPYC).", "r²SCAN stresses of the perfect crystal, for its volume, in our DFT code (12 atoms): 87 s on 8 vCPUs (AMD EPYC).", "PBEsol residual resistivity in our DFT code, 3 runs (192 atoms): 947 to 1,016 s each on 16 vCPUs (Intel Xeon 6975P-C).", "RPBE residual resistivity in our DFT code, 3 runs (192 atoms): 510 to 1,123 s each on 16 vCPUs (AMD EPYC 9755, AMD EPYC 9R45, Intel Xeon).", "LAK residual resistivity in our DFT code (192 atoms): 777 s on 16 vCPUs (Intel Xeon)."]}